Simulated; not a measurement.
{"material": "amorphous Zn₇₃Mg₂₀In₇ oxide", "family": "amorphous oxide semiconductors", "design": {"base": "Zn", "second": "In", "second_percent": 7, "third": "Mg", "third_percent": 20, "fourth": null, "fourth_percent": 0}, "nominal_atomic_percent": {"In": 3.44, "Mg": 9.83, "O": 50.86, "Zn": 35.87}, "method": "The learned potential PET-MAD-S 1.6 cooled 6 melts of about 100 atoms (starting temperature 2400 to 2800 K) at 52 to 160 K/ps, with its pressure corrected to DFT's, to 45% of their starting temperature, and then to 300 K in a few ps. r²SCAN+rVV10 then relaxed each glass's atoms and volume at 0 K. Springs kept the hot anions from pairing. So fast a quench leaves more disorder than a real glass has, and the composition may really crystallise or unmix. VASP then calculated the cells in r²SCAN+rVV10 at one k-point, without spin. A cell counts as relaxed if no force is over 0.15 eV/Å. A learned potential proposes how the ions follow a strain or a field, and directions in which it slides are pinned. That can leave one cell's modulus a fifth too high. The moduli are Voigt's averages, an upper bound. Neighbours are counted within 1.32 times the cation's usual distance to its three nearest anions, and their means are over the cations. The mean bond length averages each kind of bond's median. The formation energy is from the elements' crystals and molecules, whose runs had their own cutoff and k-meshes, with no correction. The electrons' responses are plain r²SCAN's. ε∞ is from our DFT code, by perturbation theory on a 3×3×3 mesh, with the cells as VASP had relaxed them. The ions' part of κ is VASP's, with Born charges from a finite field at one k-point. The spectrum is VASP's, of independent electrons on a 3×3×3 mesh, with the empty bands raised by HSE06's shift. Tauc's line is fitted where α is 30,000 to 200,000 per cm, and no gap is given where it ends well below the cells' lowest transitions. The index is at 633 nm, from our DFT code's ε∞, with that spectrum's dispersion.", "check_against_measurements": {"summary": "Against measurements on dense films and bulk glasses of oxides and oxynitrides, this method's mean error, and its root-mean-square error in a change, were: density 1% low and 5% (45 cases); Young's modulus 18% low and 21% (29 cases); index 1% high and 3% (34 cases); dielectric constant κ 3% low and 37% (76 cases); Tauc gap 13% low and 23% (31 cases, and 1 with no value). Over amorphous materials of all sorts, they were 1% high and 2% for 50 bond lengths, and 1% high and 13% for 53 coordination numbers. No formation energy or thermal conductivity was compared. Those cases had ε∞ from VASP's finite field at one k-point, so the index and κ with our DFT code's ε∞ haven't been compared with measurements.", "properties": {"density": {"bar": "met", "least_change_taken_as_resolved": "12%"}, "Young's modulus": {"bar": "missed, with an error in a change of 21% (23% among films), against a bar of 11% and 64% for predicting no change", "least_change_taken_as_resolved": "26%"}, "refractive index": {"bar": "missed, with an error in a change of 4.1% among films, against a bar of 3.5% and 19% for predicting no change", "least_change_taken_as_resolved": "7%"}, "dielectric constant κ": {"bar": "missed, with an error in a change of 37% (45% among films), against a bar of 15% and 90% for predicting no change", "least_change_taken_as_resolved": "57%"}, "mean bond length": {"bar": "missed, with an error in a change of 2.7% among films, against a bar of 2% and 22% for predicting no change", "least_change_taken_as_resolved": "4%"}, "mean coordination number": {"bar": "missed, with an error in a change of 13% (15% among films), against a bar of 10% and 69% for predicting no change", "least_change_taken_as_resolved": "17%"}}}, "density_g_per_cm3": {"mean": 5.11, "standard_error": 0.026, "cells": 6}, "youngs_modulus_gpa": {"mean": 93.193, "standard_error": 1.604, "cells": 6}, "refractive_index": {"mean": 2.049, "standard_error": 0.003, "cells": 4}, "static_dielectric_constant": {"mean": 12.013, "standard_error": 0.319, "cells": 4}, "mean_coordination": {"mean": 4.187, "standard_error": 0.031, "cells": 6}, "mean_bond_length_angstrom": {"mean": 1.995, "standard_error": 0.003, "cells": 6}, "formation_energy_ev_per_atom": {"mean": -1.794, "standard_error": 0.009, "cells": 6}, "reuss_lower_bound_on_youngs_modulus_gpa": 88.598, "neighbours": {"In": {"O": {"number": 5.3, "median_distance_angstrom": 2.16}}, "Mg": {"O": {"number": 4.424, "median_distance_angstrom": 1.999}}, "O": {"In": {"number": 0.349, "median_distance_angstrom": 2.16}, "Mg": {"number": 0.859, "median_distance_angstrom": 1.999}, "Zn": {"number": 2.842, "median_distance_angstrom": 1.974}}, "Zn": {"O": {"number": 4.019, "median_distance_angstrom": 1.974}}}, "notes_on_the_results": {"remarks": ["1 of the 6 melts showed Bragg peaks at first, and ended amorphous only when cooled again, faster.", "HSE06's highest filled and lowest empty levels at Γ, which may be a defect's, lie 2.64, 2.69, 2.46, 2.57 eV apart in the cells. It puts the six levels on each side of the gap 1.24 eV further apart, on average, than r²SCAN does.", "No Tauc gap is given, since the fitted line ends below the cells' lowest transitions.", "The cells' own indices are 2.057, 2.043, 2.049, 2.049, and those cells' mean density is 5.099 g/cm³."]}, "run_times": ["r²SCAN response to a field in our DFT code, 4 runs (98 to 102 atoms): 27 to 33 s each on one H100."]}